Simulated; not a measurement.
{"formula": "Cs4Ga5Al", "space_group": "C2", "property": "electric field gradients and quadrupole couplings", "method": {"name": "r²SCAN", "program": "dft", "known_error": "In our tests on 74 crystals, 83 quadrupole couplings of various elements lay typically 10% from the measured ones, and within 25% four times in five, though small ones can be far off."}, "notes": ["The gradients are for atoms at rest. Vzz is the tensor's principal value of largest size. A coupling is the size of eQVzz/h, for the isotope's tabulated quadrupole moment Q (Stone, IAEA, INDC(NDS)-0833, 2021). A site's number counts its element's sites in the structure's order."], "caution": "Some of these results are doubtful; see the notes after them.", "values": {"sites": {"Cs1": {"Vzz_1e21_V_per_m2": 10.8, "asymmetry": 0.88, "isotope": "133Cs", "quadrupole_coupling_size_MHz": 0.895, "highest_NQR_line_MHz": 0.176}, "Cs2": {"Vzz_1e21_V_per_m2": 7.65, "asymmetry": 0.28, "isotope": "133Cs", "quadrupole_coupling_size_MHz": 0.634, "highest_NQR_line_MHz": 0.135}, "Ga1": {"Vzz_1e21_V_per_m2": -7.66, "asymmetry": 0.16, "isotope": "69Ga", "quadrupole_coupling_size_MHz": 31.7, "highest_NQR_line_MHz": 15.9}, "Ga2": {"Vzz_1e21_V_per_m2": 8.12, "asymmetry": 0.49, "isotope": "69Ga", "quadrupole_coupling_size_MHz": 33.6, "highest_NQR_line_MHz": 17.4}, "Ga3": {"Vzz_1e21_V_per_m2": -8.17, "asymmetry": 0.35, "isotope": "69Ga", "quadrupole_coupling_size_MHz": 33.8, "highest_NQR_line_MHz": 17.2}, "Al": {"Vzz_1e21_V_per_m2": -2.55, "asymmetry": 0.55, "Vzz_axis": "along b (towards a neighbouring Ga)", "isotope": "27Al", "quadrupole_coupling_size_MHz": 9.03, "highest_NQR_line_MHz": 2.57}}}, "structure": {"cell": {"a": 16.777, "b": 6.177, "c": 12.327, "beta": 131.02}, "sites": [["Cs", "4c", 0.1052, 0, 0.3641], ["Cs", "4c", 0.2279, 0.4974, 0.8324], ["Ga", "2a", 0, 0.8055, 0], ["Ga", "4c", 0.0511, 0.5094, 0.9211], ["Ga", "4c", 0.1538, 0.4991, 0.2043], ["Al", "2a", 0, 0.2065, 0]], "relaxed_in": "r²SCAN", "starting_structure": "a calculated one from the Alexandria database"}, "ground_state": {"method": "r²SCAN", "program": "dft", "energy_above_hull_meV_per_atom": 53, "magnetic_order": "none"}, "notes_on_the_results": {"notes": ["By Löwdin's projections, Al's p orbital along the axis of Vzz holds 0.76 electrons, and the two across it 0.66 each on average. These counts move charge from anions to cations, so they compare only between sites with like neighbours, and to about 0.03 electron. In our tests an imbalance of under 0.2 electron followed the gradient poorly.", "Where the asymmetry is near 1, Vzz's sign and axis say little.", "The remaining notes are on the crystal's structure and ground state.", "In r²SCAN, a gap as narrow as this crystal's is often half the real one, or less."]}, "run_times": {"this_property": ["r²SCAN single point with electric field gradients (10 atoms, 81 k-points): 42 s on 4 vCPUs (Intel Xeon).", "r²SCAN single point (10 atoms, 81 k-points): 42 s on 4 vCPUs (Intel Xeon).", "Together these used 5.6 vCPU-minutes."]}}